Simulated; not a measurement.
{"formula": "MgTi2O5", "space_group": "Cmcm", "property": "the gap in a hybrid whose share of exact exchange follows the crystal's screening", "method": {"name": "a dielectric-dependent hybrid, starting from the crystal as relaxed in r²SCAN", "program": "dft", "run_in": "DD-r²SCANH", "in_general": "DD-r²SCANH is r²SCAN with a share 1/ε∞ of exact exchange at every range. Elements beyond Ni bring spin–orbit coupling, except beside some lanthanides. Zero-point motion, narrowing wide gaps by up to 1 eV, is omitted. Allowing for both, over 39 solids (Riemelmoser et al., 2026, Nat. Commun. 17, 8323) its mean error was 0.1 eV for gaps under 4.5 eV and 0.4 above. HSE06 rivals it only below 2 eV. The DFT code gives the permittivity and the levels, and our own scripts find the band edges among them.", "caveats": ["This hybrid has no fitted number, but its authors chose r²SCAN as its base by agreement with measured band gaps, and this crystal may have been among those compared.", "Real samples have Mg and Ti partly exchanged. This is the fully ordered structure."]}, "notes": ["The DFT code calculated the crystal as relaxed in r²SCAN, with no atom moved, in the dielectric-dependent hybrid DD-r²SCANH, which here is r²SCAN with 21.3% exact exchange at every range."], "values": {"band_gap_by_DD-r²SCANH_in_eV": 5.2, "excess_of_the_least_direct_gap_over_the_band_gap_by_DD-r²SCANH_in_eV": 0.05, "electronic_permittivity_by_r²SCAN": 4.7}, "structure": {"cell": {"a": 3.728, "b": 9.724, "c": 10.015}, "sites": [["Mg", "4c", 0, 0.196, 0.25], ["Ti", "8f", 0, 0.1328, 0.5672], ["O", "4c", 0, 0.7833, 0.25], ["O", "8f", 0, 0.0465, 0.113], ["O", "8f", 0, 0.3137, 0.0623]], "relaxed_in": "r²SCAN", "starting_structure": "a calculated one from the Materials Project"}, "notes_on_the_results": {"notes": ["That share is the inverse of the electronic permittivity, which by perturbation theory in r²SCAN is 4.70, the mean of the principal values 4.39, 4.74 and 4.97.", "Band gap in DD-r²SCANH, without spin–orbit coupling: 5.20 eV, indirect, from Γ to the zone-boundary point k = (0, 1, 0). The least direct gap is 5.26 eV, at Γ. Here k is in the reciprocal axes of the conventional cell."]}, "run_times": {"this_calculation": ["r²SCAN DFPT permittivity and Born charges with their ground state (16 atoms, 48 k-points, 256-point k-mesh for the field's response in a reduced basis): 3.9 min on 16 vCPUs (Intel Xeon).", "r²SCAN-based global hybrid single point with band energies (16 atoms, 30 k-points, bands at 5 k-points): 29 s on 16 vCPUs (AMD EPYC).", "Together these used 70 vCPU-minutes."]}}